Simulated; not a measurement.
{"formula": "Fr2LiCeCl6", "space_group": "Fm-3m", "property": "refractive index and optical absorption", "method": {"name": "r²SCAN+U by independent particles, moved to HSE06's gap, without excitons, local fields, phonons or spin–orbit coupling", "program": "dft", "known_error": "We have no test on magnets, and in our tests on 54 other crystals with direct gaps over 1.2 eV, it missed the refractive index measured below the gap by 3% on average."}, "notes": ["Spin–orbit coupling, which is left out, splits a partly filled f shell, and may change the gap and this spectrum markedly.", "The onsets share the error of HSE06's gap. We have no test on such magnets, and in our tests on 44 magnetic insulators of 3d metals HSE06 missed the measured gap by 0.7 eV on average.", "The remaining notes are on the crystal's structure and ground state.", "Nearly all the compounds of Fr from which the hull is built are copies of like elements' compounds, so a missing competing phase is likelier than usual.", "In our tests on UO₂, CeO₂ and CeF₃, the gap in r²SCAN+U was about 1 to 3 eV too narrow (against the measured gaps in Chen and Kaltsoyannis, J. Phys. Chem. C 126, 11426, 2022; Lukens et al., Chemical Science, 2023; and Itoh et al., Journal of Luminescence, 2009).", "r²SCAN+U can choose the wrong magnetic order, or give one to a crystal that really has none."], "caution": "Some of these results are doubtful; see the notes after them.", "structure": {"cell": {"a": 10.753}, "sites": [["Fr", "8c", 0.25, 0.25, 0.25], ["Li", "4a", 0, 0, 0], ["Ce", "4b", 0.5, 0.5, 0.5], ["Cl", "24e", 0.2438, 0, 0]], "relaxed_in": "r²SCAN+U (U = 1 eV on Ce)", "starting_structure": "a guess, made by putting other elements into another crystal's structure, with its cell estimated from like compounds, by learned potentials and a fit to DFT's volumes"}, "values": {"refractive_index_at_long_wavelengths": 1.64, "electronic_permittivity": 2.69, "refractive_index_at_589_nm": 1.65, "abbe_number": 63, "onset_of_direct_absorption_at_1_per_μm_eV": 6.19, "onset_above_band_gap_eV": 1.35, "onset_of_direct_absorption_at_10_per_μm_eV": 7.82, "direct_absorption_at_589_nm_per_μm": 0, "efficiency_of_an_ideal_solar_cell_0.5_μm_thick_by_direct_absorption_percent": 0.0}, "ground_state": {"method": "r²SCAN+U", "program": "dft", "energy_above_hull_meV_per_atom": 0, "magnetic_order": "ferromagnetic", "kind_of_order_is_decided_in_this_method": false}, "notes_on_the_results": {"notes": ["Every transition is moved up by 2.69 eV, which makes the least direct gap 4.84 eV, as in HSE06. That is also its band gap.", "The transition across r²SCAN+U's least direct gap, at L, is forbidden or nearly so: its Kane energy 2|p|²/m is under 0.01 eV. No transition at that point up to 3.0 eV higher has a mean Kane energy of 1 eV.", "Direct absorption that is under 1 per μm, but can still matter in a thick piece, begins at the least direct gap of 4.84 eV.", "Up to 12 eV, the mean ε₂, smoothed by 0.1 eV, has peaks of 0.17 at 6.4 eV, 0.67 at 8.0 eV, 3.5 at 9.1 eV and 4.8 at 11.5 eV.", "The shift exceeds the gap that it corrects, so the strength of the absorption near the edge is uncertain. Where that absorption is strong, the index is uncertain too, even at long wavelengths. In a magnet one shift for all transitions is crude, and those within an ion's own shell, which colour many such crystals, are missing. r²SCAN+U misplaces the f levels of Ce, so the transitions from or to them are unreliable.", "The remaining notes are on the crystal's structure and ground state.", "The magnetic order is undecided, since the lowest states are too close to rank with confidence. The spins lie 7.6 Å or more apart and hardly couple, so they would be paramagnetic at all but the lowest temperatures."]}, "run_times": {"this_property": ["HSE06 single point with band energies (10 atoms, 3×3×3 k-mesh, bands at 3 k-points, spin-polarised): 4.2 min on 16 vCPUs (Intel Xeon).", "r²SCAN+U single point with independent-particle optics, 2 runs (10 atoms, 128 k-points, spin-polarised): 44 s (1 k-point for the optics, 32 empty bands) and 9.3 min (67 empty bands, k·p interpolation between the k-points) on 4 vCPUs (Intel Xeon).", "Together these used 1.8 vCPU-hours."]}}